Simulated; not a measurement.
{"formula": "Ca2Co2RhIr2B4", "space_group": "Fmmm", "property": "orbital make-up of the electronic states", "method": {"name": "r²SCAN, with Löwdin's projections of the states", "program": "our DFT code", "known_error": "In our tests on 61 crystals, our DFT code and VASP agreed within 0.05 eV on a centre and 1 point on a share nine times in ten, but another choice of orbitals often changes a share by 10 to 60% of itself, and typically moves a centre by 0.1 eV, or by 0.3 for an early metal's d and 0.7 for a metal's p."}, "notes": ["Our DFT code projects the states on free atoms' orbitals, made orthogonal by Löwdin's method, and our own script averages over energy, so counts and shares are approximate.", "A shell's centre is the mean energy of the middle 80% of its filled states, over all its element's atoms, and its marks are the means around their 10% and 90% points. Its count includes its share of the bonds, so a formally empty shell has one too.", "Energies are from the Fermi level, and states are counted down to −12 eV, or −17 for B 2p. A shell may have gaps between its marks, so its centre is a mean and needn't be a level. Weight in a distant band can pull a mark far out, and the centre too.", "Densities of states are of both spins, and are converged to about 5%, except beside narrow peaks and in dips. Those at the Fermi level are averaged over about 0.1 eV, so beside a steep edge they take in its tail.", "The rest of the states lies in shells that aren't named, such as most elements' outer s, or in no orbital, as between the atoms. Most metals' empty p shells aren't projected on, so their neighbours' counts and shares take in part of that weight.", "The empty d shell of Ca is projected on for the shares, and not for the counts.", "The d shell of Ca is wide enough to take in part of the neighbours' states, so its weight at the Fermi level can be too high.", "These states are calculated without spin–orbit coupling, which would split Ir 5d.", "The remaining notes are on the crystal's structure and ground state.", "r²SCAN puts the magnetic metals Cr, Fe and Co too low in energy beside many of their compounds, so one that has been made can seem unstable, most of all where that element is among its competing phases."], "structure": {"cell": {"a": 5.35, "b": 9.724, "c": 10.806}, "sites": [["Ca", "8i", 0, 0, 0.3547], ["Co", "8f", 0.25, 0.25, 0.25], ["Rh", "4a", 0, 0, 0], ["Ir", "8e", 0.25, 0.25, 0], ["B", "16m", 0, 0.1649, 0.1375]], "relaxed_in": "r²SCAN", "starting_structure": "a calculated one from the Open Quantum Materials Database"}, "values": {"filled_shells": {"Co 3d": {"electrons_per_atom": 7.9, "centre_eV": -2.21, "lower_mark_eV": -4.4, "upper_mark_eV": -0.8}, "Rh 4d": {"electrons_per_atom": 8.3, "centre_eV": -2.89, "lower_mark_eV": -5.7, "upper_mark_eV": -1.2}, "Ir 5d": {"electrons_per_atom": 8.0, "centre_eV": -3.33, "lower_mark_eV": -6.8, "upper_mark_eV": -0.8}, "B 2p": {"electrons_per_atom": 2.6, "centre_eV": -3.88, "lower_mark_eV": -6.6, "upper_mark_eV": -1.1}}, "states_at_the_fermi_level_per_eV_per_atom": 0.42, "mean_states_per_eV_per_atom_in_ranges_from_the_fermi_level": {"−1.5 to 0 eV": 0.79, "−0.3 to 0 eV": 0.42, "0 to 0.3 eV": 0.28, "0 to 1.5 eV": 0.32}, "shares_at_the_fermi_level_percent": {"B 2p": 29, "Co 3d": 25, "Ir 5d": 21, "Ca 3d": 8, "Rh 4d": 7, "the rest": 10}, "states_at_the_fermi_level_per_eV_per_atom_of_its_element": {"Ca 3d": 0.19, "Co 3d": 0.58, "Rh 4d": 0.32, "Ir 5d": 0.47, "B 2p": 0.33}}, "ground_state": {"method": "r²SCAN", "program": "our DFT code", "energy_above_hull_meV_per_atom": 81, "magnetic_order": "none"}, "notes_on_the_results": {"notes": ["Within 1.5 eV of the Fermi level the density of states, per eV and atom and averaged over about 0.1 eV, is highest (1.60) at the lower end of that range. Within 1.5 eV of the Fermi level it is lowest (0.15) at +0.30 eV."]}, "run_times": {"this_property": ["Our DFT code, r²SCAN single point with density of states, 2 runs (11 atoms, 8×8×8 k-mesh, 15×15×15 k-mesh for the density of states): 23 to 35 s each on 16 vCPUs.", "Of these, the runs added for the analysis of the shells (methods run: r²SCAN) used 9.3 vCPU-minutes.", "Of these, the runs added for the analysis of the Fermi level (methods run: r²SCAN) used 6.1 vCPU-minutes.", "A calculation may also rest on runs that weren't added for it."]}}